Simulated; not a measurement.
{"formula": "SrGaIrO5", "space_group": "C2/c", "property": "Bader charges", "method": {"name": "r²SCAN, with Bader's analysis of the density", "program": "our DFT code", "known_error": "In our tests on over 100 crystals, our DFT code's and VASP's mean charges of an element differed by 0.01 e in the median, and by about 0.3 e at most, in perchlorates, where our DFT code's match a calculation with all the electrons."}, "notes": ["Sites are numbered by element in the order of the structure's list, and are given only where an element's atoms differ by 0.05 e or more.", "A Bader charge is not an oxidation state: in a salt it's usually smaller, and in an alloy it also counts how the atoms share the space.", "Our own script averages the atoms' charges, and gives any maximum of the density on a bond between two like atoms of a non-metal or metalloid to those atoms.", "The values leave out spin–orbit coupling.", "The remaining notes are on the crystal's structure and ground state.", "The magnetic orders were compared without spin–orbit coupling, which is strong on Ir, and can change which is lowest.", "r²SCAN can choose the wrong magnetic order, or give one to a crystal that really has none."], "caution": "The crystal's structure or ground state is in some doubt; see the notes after the results.", "values": {"mean_charges_e": {"Sr": 1.66, "Ga": 1.92, "Ir": 2.1, "O": -1.14}, "charges_of_unlike_sites_e": {"O1": -0.96, "O2": -1.2, "O3": -1.16}, "mean_basin_volumes_Å3": {"Sr": 16.3, "Ga": 9.0, "Ir": 11.4, "O": 13.5}}, "structure": {"cell": {"a": 6.779, "b": 9.277, "c": 7.281, "beta": 114.58}, "sites": [["Sr", "4e", 0, 0.3346, 0.25], ["Ga", "4e", 0, 0.6942, 0.25], ["Ir", "4a", 0, 0, 0], ["O", "4e", 0, 0.0705, 0.25], ["O", "8f", 0.0989, 0.2014, 0.5936], ["O", "8f", 0.2012, 0.4377, 0.9216]], "relaxed_in": "r²SCAN", "starting_structure": "a calculated one from the Alexandria database"}, "ground_state": {"method": "r²SCAN", "program": "our DFT code", "energy_above_hull_meV_per_atom": 27, "magnetic_order": "antiferromagnetic"}, "notes_on_the_results": {"notes": ["The remaining notes are on the crystal's structure and ground state.", "Against the structure on which the magnetic orders were first compared, the lowest one's relaxation shifts atoms by up to 0.10 Å.", "The ground state's band edges weren't searched for again with spin–orbit coupling, so its gap with that may be too wide.", "Without a U, the gap in r²SCAN of a compound with moments on an open d shell can be several times too narrow.", "By the formula's charges, its Ir has four 5d electrons, and in an octahedron spin–orbit coupling usually leaves such an ion with no moment (J = 0). So the real crystal may well have no moments on Ir, and no order of them. In our tests K₂OsBr₆ and Ba₂YIrO₆ kept their moments even with the coupling, though both are really non-magnetic (Warzanowski et al., doi:10.1103/PhysRevB.108.125120, 2023; and Hammerath et al., arXiv:1707.06027, 2017)."]}, "run_times": {"this_property": ["Our DFT code, r²SCAN single point with Bader charges (32 atoms, 96 k-points, spin-polarised): 78 s on 16 vCPUs (AMD EPYC)."]}}